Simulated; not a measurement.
{"formula": "Cd(OH)2", "space_group": "Cm", "property": "Seebeck coefficient against doping and temperature", "of": {"carriers": "holes"}, "method": {"name": "Boltzmann equation at a constant relaxation time, on HSE06's bands with spin–orbit coupling, as our own script fitted them to its levels and r²SCAN's", "program": "The DFT code and BoltzTraP2 26.3.1", "known_error": "In our only tests with gaps over 1 eV in r²SCAN, on three oxides and TiCoSb, whose gaps reach 2.2 eV, it fell short of all 14 measured coefficients, typically by a third."}, "notes": ["BoltzTraP2 interpolated the bands from 538 k-points that symmetry leaves distinct, and misses further points near the edges by about 1 meV.", "Each mass is that of one parabolic band with as many holes and the same conductivity or Seebeck coefficient.", "The values without an axis are for grains of all orientations side by side. In so low a symmetry the axes are the conductivity's principal ones, which are found anew at each doping and temperature.", "While one sign of carrier conducts, the coefficient depends on how the relaxation time changes with energy, and not on its length. The second set of values has scattering in proportion to the density of states, which in doped crystals missed measurements by more, nearly always falling short, and sometimes had the wrong sign.", "Doping only moves the Fermi level in the static crystal's bands, which is crude at 10²¹ per cm³. Phonon drag and polarons are left out, and whether the crystal can be so doped or so heated isn't calculated.", "The remaining notes are on the crystal's structure and ground state.", "The gap of an oxide of Zn, Cd, In or tetravalent Sn in r²SCAN is often half the real one."], "caution": "Some of these results are doubtful; see the notes after them.", "structure": {"cell": {"a": 6.721, "b": 10.226, "c": 3.428, "beta": 122.06}, "sites": [["Cd", "4b", 0, 0.1529, 0], ["O", "2a", 0.1119, 0, 0.6022], ["O", "2a", 0.688, 0, 0.6288], ["O", "4b", 0.3821, 0.2194, 0.3792], ["H", "2a", 0.2813, 0, 0.7776], ["H", "2a", 0.6747, 0, 0.3335], ["H", "4b", 0.4813, 0.141, 0.4766]], "relaxed_in": "r²SCAN", "starting_structure": "a calculated one from the Materials Project"}, "values": {"net_doping_per_cm3": [1e+18, 1e+19, 1e+20, 1e+21], "seebeck_coefficient_microvolt_per_K": {"300 K": [766, 568, 372, 190], "600 K": [850, 651, 453, 258], "900 K": [884, 685, 487, 289]}, "seebeck_coefficient_with_scattering_by_density_of_states_microvolt_per_K": {"300 K": [653, 456, 265, 113], "600 K": [794, 596, 400, 216], "900 K": [864, 665, 468, 276]}, "seebeck_coefficient_by_axis_microvolt_per_K": {"best conducting": {"300 K": [764, 566, 369, 182], "600 K": [836, 638, 440, 243], "900 K": [870, 672, 474, 276]}, "second": {"300 K": [734, 537, 342, 169], "600 K": [897, 699, 500, 302], "900 K": [916, 717, 519, 319]}, "third": {"300 K": [816, 618, 424, 249], "600 K": [836, 638, 440, 247], "900 K": [877, 678, 480, 283]}}, "conductivity_over_relaxation_time_1e18_per_ohm_m_s": {"300 K": [0.012, 0.12, 1.2, 11], "600 K": [0.009, 0.09, 0.9, 8.7], "900 K": [0.0076, 0.076, 0.76, 7.4]}, "conductivity_over_relaxation_time_by_axis_1e18_per_ohm_m_s": {"best conducting": {"300 K": [0.023, 0.23, 2.3, 21], "600 K": [0.016, 0.16, 1.6, 16], "900 K": [0.013, 0.13, 1.3, 12]}, "second": {"300 K": [0.0071, 0.07, 0.69, 5.7], "600 K": [0.006, 0.06, 0.6, 6.2], "900 K": [0.0061, 0.061, 0.61, 6.2]}, "third": {"300 K": [0.0051, 0.051, 0.51, 5.3], "600 K": [0.0046, 0.045, 0.45, 4.2], "900 K": [0.0037, 0.037, 0.36, 3.5]}}, "fermi_level_below_the_valence_band_top_eV": {"300 K": [-0.15, -0.09, -0.03, 0.04], "600 K": [-0.38, -0.26, -0.14, -0.02], "900 K": [-0.63, -0.45, -0.27, -0.08]}, "conductivity_mass_in_electron_masses": {"300 K": [2.4, 2.4, 2.4, 2.6], "600 K": [3.1, 3.1, 3.1, 3.3], "900 K": [3.7, 3.7, 3.7, 3.8]}, "seebeck_mass_in_electron_masses": {"300 K": [8.2, 8.3, 8.3, 8.8], "600 K": [7.9, 7.9, 7.9, 7.8], "900 K": [6.8, 6.8, 6.8, 6.7]}, "highest_power_factor_over_relaxation_time_1e10_W_per_m_K2_s": {"300 K": 39, "600 K": 57, "900 K": 62}, "doping_at_that_power_factor_per_cm3": {"300 K": 1e+21, "600 K": 1e+21, "900 K": 1e+21}, "seebeck_coefficient_at_that_power_factor_microvolt_per_K": {"300 K": 190, "600 K": 258, "900 K": 289}, "gap_of_these_bands_eV": 3.42}, "ground_state": {"method": "r²SCAN", "program": "dft", "energy_above_hull_meV_per_atom": 0, "magnetic_order": "none"}, "notes_on_the_results": {"notes": ["The bands are r²SCAN's, corrected by a fit to HSE06's own levels at 67 k-points. Near the edges the fit misses a point that is left out of it by about 3 meV, on average.", "The bands have a gap of 3.42 eV, against a gap of 2.29 eV in r²SCAN with spin–orbit coupling.", "Within 0.3 eV of their top, the valence bands have maxima at the zone-boundary point k = (0, 1, 0) (one valley), at the zone-boundary point k = (0, 1, 0) (one valley, 0.02 eV lower), at a point near k = (0.24, 0, −0.31) (2 valleys, in one spin–orbit branch, 0.07 eV lower), at the zone-boundary point k = (0.5, 0.5, −0.5) (2 valleys, in one spin–orbit branch, 0.08 eV lower) and further off at other points. Here k is in the reciprocal axes of the conventional cell. Valleys with a barrier of under 15 meV between them count as one. Where the coupling parts the spins, a valley that is named for a point may lie beside it.", "The highest power factor is sought among the dopings of 10¹⁷ to 10²¹ per cm³ that give the coefficient the carriers' own sign, and leave the Fermi level within 0.5 eV of the gap. At 300, 600 and 900 K it is still rising at one of those limits.", "The remaining notes are on the crystal's structure and ground state.", "The crystal's relaxation moved far from the starting structure."]}, "run_times": {"this_property": ["r²SCAN+SOC single point with band energies, 7 runs (10 atoms, 96 k-points): from 6 s (bands at 19 k-points) to 32 s (bands at 118 k-points) on 16 vCPUs, summing to 93 s.", "Gaussian-process model of a hybrid's correction to the bands, 3 runs: 4 to 5 s each on 4 vCPUs (Intel Xeon), summing to 13 s.", "HSE06+SOC single point with band energies, 2 runs (10 atoms, 54 k-points, light settings): 40 s (bands at 20 k-points) and 57 s (bands at 27 k-points) on 16 vCPUs (AMD EPYC).", "BoltzTraP2, band interpolation and Boltzmann transport (10 atoms, 10 bands, 538 irreducible k-points): 11 s on 4 vCPUs (Intel Xeon).", "BoltzTraP2, band interpolation and search for valleys (10 atoms, 10 bands, 538 irreducible k-points): 7 s on 4 vCPUs (Intel Xeon).", "Together these used 53 vCPU-minutes."]}}